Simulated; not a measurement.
{"formula": "AgCuP2O6", "space_group": "C2/c", "property": "spin–orbit splittings at the band edges", "method": {"name": "r²SCAN with spin–orbit coupling", "program": "dft", "known_error": "In our tests on 11 semiconductors with no atom heavier than tellurium, r²SCAN's split-off energies were typically 5% under the measured ones (in Carrier and Wei, arXiv:cond-mat/0403409), while its gaps are usually too narrow, and its spin splittings have had only one test against measurement (Sakano et al., arXiv:1205.3005)."}, "notes": ["The bands, and so the gap, were made self-consistent with spin–orbit coupling, with no atom moved.", "The crystal has an inversion, which with time reversal keeps every level twofold, so no band's spins are split.", "Coordinates of k are in the reciprocal axes of the conventional cell.", "The remaining notes are on the crystal's structure and ground state.", "r²SCAN binds monovalent Cu in oxides too weakly against divalent Cu and the metal, by about 0.1 eV for each Cu atom in our test against measurement. So it makes Cu₂O unstable against CuO and Cu, though the real one is stable.", "r²SCAN puts Cu's and Ag's filled d levels too high, so such a compound's gap is typically 0.8 to 1.5 eV too narrow, and can close."], "values": {"r²SCAN_gap_without_the_coupling_eV": 1.9, "r²SCAN_gap_with_the_coupling_eV": 1.87, "valence_top_at": "near k = (0.89, 0.06, −0.44)", "conduction_bottom_at": "Γ", "valence_spin_splitting_meV": 0, "valence_spin_splitting_coefficient_α_eV_Å": 0, "conduction_spin_splitting_meV": 0, "conduction_spin_splitting_coefficient_α_eV_Å": 0}, "structure": {"cell": {"a": 10.703, "b": 10.682, "c": 4.721, "beta": 106.02}, "sites": [["Ag", "4e", 0, 0.1127, 0.25], ["Cu", "4e", 0, 0.7195, 0.25], ["P", "8f", 0.2093, 0.4187, 0.2155], ["O", "8f", 0.1307, 0.3043, 0.1038], ["O", "8f", 0.1465, 0.0898, 0.7051], ["O", "8f", 0.16, 0.4675, 0.4871]], "relaxed_in": "r²SCAN", "starting_structure": "a calculated one from the Alexandria database"}, "ground_state": {"method": "r²SCAN", "program": "dft", "energy_above_hull_meV_per_atom": 83, "magnetic_order": "none"}, "notes_on_the_results": {"notes": ["Without the coupling, neither edge is a threefold level that lies clear of the other bands, so no split-off energy is given."]}, "run_times": {"this_property": ["r²SCAN+SOC single point with band energies (20 atoms, 36 k-points, with a search for the band edges over many further k-points): 17 s on 16 vCPUs (AMD EPYC)."]}}